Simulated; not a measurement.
{"formula": "Y2AgGa3", "space_group": "Cm", "property": "magnetic ground state among collinear orders", "method": {"name": "r²SCAN", "program": "dft", "known_error": "On metals with no moment on V to Ni or in an f shell in our tests, it told rightly whether a magnet has a net moment or is an antiferromagnet in 4 of 7, gave moments to 7 of 18 that have no magnetic order, and made weak magnets' moments several times too large. Its competing phases and elements may have used any of our builds. Put on one zero, their energies agreed within 0.13 meV per atom in nine of ten, but about one magnetic run in fifty ended in another state."}, "notes": ["The moments are spins alone, and a site's is that within a sphere whose radius is about 0.4 of its atom's shortest bond.", "A label such as Y1 counts that element's sites, in the structure's order.", "The polarisation is averaged over about 0.1 eV."], "caution": "Some of these results are doubtful; see the notes after them.", "values": {"magnetic_order": "ferromagnetic", "kind_of_order_is_decided_in_this_method": true, "net_moment_μB_per_formula_unit": 0.51, "magnetisation_T": 0.048, "site_moments_μB": {"Y1": 0.1, "Y2": 0.1}, "spin_polarisation_at_fermi_level_percent": 33, "list_of_orders": [{"order": "parallel spins", "energy_meV_per_magnetic_atom": 0}, {"order": "no moments", "energy_meV_per_magnetic_atom": 7.1}]}, "structure": {"cell": {"a": 10.519, "b": 4.446, "c": 7.229, "beta": 133.17}, "sites": [["Y", "2a", 0, 0, 0], ["Y", "2a", 0.0652, 0, 0.5682], ["Ag", "2a", 0.3646, 0, 0.5687], ["Ga", "2a", 0.3683, 0, 0.1564], ["Ga", "2a", 0.6915, 0, 0.4038], ["Ga", "2a", 0.6965, 0, 0.989]], "relaxed_in": "r²SCAN", "starting_structure": "a calculated one from the Alexandria database"}, "ground_state": {"method": "r²SCAN", "program": "dft", "energy_above_hull_meV_per_atom": 30}, "notes_on_the_results": {"notes": ["By their coarse meshes of k-points, the list's energies can be several meV off.", "Another structure of this formula, one built by analogy with a form of Er₂CoGa₃, in space group P6_3/mmc, lies 12 meV per atom below the crystal.", "DFT often gives a metal weak moments that the real one lacks, so this one's may not be real.", "This is the lowest state found from seven collinear starts. The list's distances and energies, per Y, are from rougher runs with fewer k-points, on the structure relaxed from parallel spins. With the two compared states relaxed and with the full k-points, the best other state lies 6.2 meV per Y higher."]}}